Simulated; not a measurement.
{"formula": "BaLaCu2Si2", "space_group": "P-3m1", "property": "electric field gradients and quadrupole couplings", "method": {"name": "r²SCAN", "program": "dft", "known_error": "In our tests on 74 crystals, 83 quadrupole couplings of various elements lay typically 10% from the measured ones, and within 25% four times in five, though small ones can be far off."}, "notes": ["The gradients are for atoms at rest. Vzz is the tensor's principal value of largest size. A coupling is the size of eQVzz/h, for the isotope's tabulated quadrupole moment Q (Stone, IAEA, INDC(NDS)-0833, 2021)."], "caution": "Some of these results are doubtful; see the notes after them.", "structure": {"cell": {"a": 4.188, "c": 9.225}, "sites": [["Ba", "1a", 0, 0, 0], ["La", "1b", 0, 0, 0.5], ["Cu", "2d", "1/3", "2/3", 0.2703], ["Si", "2d", "1/3", "2/3", 0.7288]], "relaxed_in": "r²SCAN", "starting_structure": "a calculated one from the Alexandria database"}, "values": {"sites": {"Ba": {"Vzz_1e21_V_per_m2": -15.4, "asymmetry": 0.0, "isotope": "137Ba", "quadrupole_coupling_size_MHz": 87.9, "highest_NQR_line_MHz": 44.0}, "La": {"Vzz_1e21_V_per_m2": -3.95, "asymmetry": 0.0, "isotope": "139La", "quadrupole_coupling_size_MHz": 19.7, "highest_NQR_line_MHz": 4.22}, "Cu": {"Vzz_1e21_V_per_m2": 6.53, "asymmetry": 0.0, "Vzz_axis": "along c", "isotope": "63Cu", "quadrupole_coupling_size_MHz": 34.7, "highest_NQR_line_MHz": 17.4}, "Si": {"Vzz_1e21_V_per_m2": -1.4, "asymmetry": 0.0}}}, "ground_state": {"method": "r²SCAN", "program": "dft", "energy_above_hull_meV_per_atom": 39, "magnetic_order": "none"}, "notes_on_the_results": {"notes": ["By Löwdin's projections, Cu's d orbitals hold 9.69 electrons, and dxy + dx²−y² − (dxz + dyz)/2 − dz² is −0.07, with z along the axis of Vzz. These counts move charge from anions to cations, so they compare only between sites with like neighbours, and to about 0.03 electron. A positive imbalance makes Vzz more positive, but uneven p orbitals, which aren't counted, often outweigh it.", "At Ba, La and Si, a coarser mesh of k-points may change the gradient by up to a quarter, or by 0.04 × 10²¹ V/m² where it is small."]}, "run_times": {"this_property": ["r²SCAN single point with electric field gradients (6 atoms, 3,087 k-points): 11 s on 16 vCPUs (AMD EPYC).", "r²SCAN single point with electric field gradients (6 atoms, 1,575 k-points): 20 s on 4 vCPUs (AMD EPYC).", "r²SCAN single point (6 atoms, 882 k-points): 24 s on 4 vCPUs (AMD EPYC).", "Together these used 5.9 vCPU-minutes."]}}